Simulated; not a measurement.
{"formula": "ScTiCoRu", "space_group": "F-43m", "property": "Bader charges", "method": {"name": "r²SCAN, with Bader's analysis of the density", "program": "our DFT code", "known_error": "In our tests on over 100 crystals, our DFT code's and VASP's mean charges of an element differed by 0.01 e in the median, and by about 0.3 e at most, in perchlorates, where our DFT code's match a calculation with all the electrons."}, "notes": ["A Bader charge is not an oxidation state: in a salt it's usually smaller, and in an alloy it also counts how the atoms share the space.", "Our own script averages the atoms' charges, and gives any maximum of the density on a bond between two like atoms of a non-metal or metalloid to those atoms.", "Electrons between the atoms, as in an electride, count as an atom's unless the density has a maximum there.", "The remaining notes are on the crystal's structure and ground state.", "r²SCAN puts the magnetic metals Cr, Fe and Co too low in energy beside many of their compounds, so one that has been made can seem unstable, most of all where that element is among its competing phases.", "r²SCAN can give a metal moments that are too large, or that the real one lacks, and can choose the wrong order."], "values": {"mean_charges_e": {"Sc": 1.48, "Ti": 1.34, "Co": -1.01, "Ru": -1.81}, "mean_basin_volumes_Å3": {"Sc": 9.6, "Ti": 10.2, "Co": 16.8, "Ru": 22.6}}, "structure": {"cell": {"a": 6.186}, "sites": [["Sc", "4a", 0, 0, 0], ["Ti", "4b", 0.5, 0.5, 0.5], ["Co", "4c", 0.25, 0.25, 0.25], ["Ru", "4d", 0.75, 0.75, 0.75]], "relaxed_in": "r²SCAN", "starting_structure": "a calculated one from the Alexandria database"}, "ground_state": {"method": "r²SCAN", "program": "our DFT code", "energy_above_hull_meV_per_atom": 48, "magnetic_order": "antiferromagnetic"}, "run_times": {"this_property": ["Our DFT code, r²SCAN single point with Bader charges, 2 runs (8 atoms, 2,048 k-points, spin-polarised): 73 to 91 s each on 16 vCPUs (Intel Xeon)."]}}